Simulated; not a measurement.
{"material": "amorphous Ge₂₃Se₃₉Te₃₈", "family": "infrared chalcogenide glasses", "design": {"base": "Se", "second": "Ge", "second_percent": 23, "third": "Te", "third_percent": 38, "fourth": null, "fourth_percent": 0}, "nominal_atomic_percent": {"Ge": 23.0, "Se": 39.0, "Te": 38.0}, "method": "A learned potential (a NEP) cooled 6 melts of about 100 atoms (starting temperature 1200 K) at 0.7 K/ps, under 0.3 GPa, and another, PET-MAD, annealed them. r²SCAN+rVV10 then relaxed each glass's atoms and volume at 0 K. The melts were cooled under a load, which was chosen to bring six trial glasses near their measured densities. So fast a quench leaves more disorder than a real glass has, and the composition may really crystallise or unmix. VASP then calculated the cells in r²SCAN+rVV10 at one k-point, without spin. A cell counts as relaxed if no force is over 0.15 eV/Å. A learned potential proposes how the ions follow a strain or a field, and directions in which it slides are pinned. That can leave one cell's modulus a fifth too high. The moduli are Voigt's averages, an upper bound. Neighbours are counted within 0.4 Å of the sum of their covalent radii but not across four-membered rings, and their means are over the atoms. The mean bond length averages each kind of bond's median. The formation energy is from the elements' crystals and molecules, whose runs had their own cutoff and k-meshes, with no correction. The electrons' responses are plain r²SCAN's. The spectrum is of independent electrons on a finer mesh, with the empty bands raised by HSE06's shift. Tauc's line is fitted where α is 100,000 to 400,000 per cm. The index is at 1550 nm, from that spectrum alone. The index leaves out the defects' absorption, below the Tauc gap or under 0.25 eV in r²SCAN. A nearly gapless cell's index can be a fifth from the others'.", "check_against_measurements": {"summary": "Against measurements on chalcogenide films and glasses, this method's mean error, and its root-mean-square error in a change, were: density 3% low and 4% (32 cases, and 1 with no value); Young's modulus 14% low and 20% (32 cases); index 7% high and 11% (18 cases); dielectric constant κ 4% high and 24% (8 cases, and 2 with no value); Tauc gap 22% low and 29% (27 cases). Over amorphous materials of all sorts, they were 1% high and 2% for 50 bond lengths, and 1% high and 13% for 53 coordination numbers. Between like materials the Tauc gap did no better than predicting no change. There were too few cases to judge dielectric constant κ. No formation energy or thermal conductivity was compared.", "properties": {"density": {"bar": "met", "least_change_taken_as_resolved": "10%"}, "Young's modulus": {"bar": "missed, with an error in a change of 20%, against a bar of 13% and 44% for predicting no change", "least_change_taken_as_resolved": "22%"}, "refractive index": {"bar": "missed, with an error in a change of 11%, against a bar of 3.5% and 22% for predicting no change", "least_change_taken_as_resolved": "13%"}, "mean bond length": {"bar": "missed, with an error in a change of 2.7% among films, against a bar of 2% and 22% for predicting no change", "least_change_taken_as_resolved": "4%"}, "mean coordination number": {"bar": "missed, with an error in a change of 13% (15% among films), against a bar of 10% and 69% for predicting no change", "least_change_taken_as_resolved": "17%"}}, "failed": {"Tauc gap, between like materials": "an error in a change of 29%, against a bar of 9% and 24% for predicting no change"}}, "remarks": ["Tauc's line is fitted to the cells' mean r²SCAN spectrum of independent electrons, raised by that much, where α is 100,000 to 400,000 cm⁻¹."], "density_g_per_cm3": {"mean": 4.787, "standard_error": 0.044, "cells": 6}, "youngs_modulus_gpa": {"mean": 16.892, "standard_error": 0.878, "cells": 6}, "refractive_index": {"mean": 3.139, "standard_error": 0.07, "cells": 4}, "static_dielectric_constant": {"mean": 13.681, "standard_error": 0.971, "cells": 3}, "tauc_gap_ev": {"mean": 1.024, "standard_error": 0.046, "cells": 4}, "mean_coordination": {"mean": 2.513, "standard_error": 0.019, "cells": 6}, "mean_bond_length_angstrom": {"mean": 2.521, "standard_error": 0.005, "cells": 6}, "formation_energy_ev_per_atom": {"mean": -0.067, "standard_error": 0.003, "cells": 6}, "reuss_lower_bound_on_youngs_modulus_gpa": 14.195, "neighbours": {"Ge": {"Ge": {"number": 0.058, "median_distance_angstrom": 2.497}, "Se": {"number": 2.949, "median_distance_angstrom": 2.383}, "Te": {"number": 0.978, "median_distance_angstrom": 2.618}}, "Se": {"Ge": {"number": 1.739, "median_distance_angstrom": 2.383}, "Te": {"number": 0.261, "median_distance_angstrom": 2.59}}, "Te": {"Ge": {"number": 0.592, "median_distance_angstrom": 2.618}, "Se": {"number": 0.268, "median_distance_angstrom": 2.59}, "Te": {"number": 1.272, "median_distance_angstrom": 2.793}}}, "spectrum": {"note": "Near and below the gap it includes the defect states that so fast a quench leaves.", "photon_energy_ev": [0.5, 1.0, 1.5, 2.0, 2.5, 3.0, 3.5, 4.0], "epsilon_2": [0.0, 0.232, 3.025, 5.877, 8.432, 9.407, 8.582, 7.577]}, "notes_on_the_results": {"remarks": ["Cell 4 gave no response to a field. The electrons didn't reach self-consistency.", "HSE06's highest filled and lowest empty levels at Γ, which may be a defect's, lie 1.25, 1.27, 1.01, 0.99 eV apart in the cells. It puts the six levels on each side of the gap 0.44 eV further apart, on average, than r²SCAN does.", "The cells' own indices are 3.098, 2.989, 3.134, 3.323, and those cells' mean density is 4.770 g/cm³."]}, "run_times": ["melt and quench on a learned NEP in LAMMPS, and an anneal on PET-MAD-S 1.6, 6 runs (100 atoms): 783 to 805 s each on 4 vCPUs (AMD EPYC).", "r²SCAN+rVV10 relaxation in VASP, 6 runs (100 atoms): 678 to 1,995 s each on 16 vCPUs (AMD EPYC).", "r²SCAN response to a field in VASP, 3 runs (100 atoms): 1,153 to 3,544 s each on 16 vCPUs (AMD EPYC, Intel Xeon).", "r²SCAN+rVV10 force constants in VASP, 3 runs (100 atoms): 870 to 1,087 s each on 16 vCPUs (AMD EPYC).", "r²SCAN+rVV10 elastic constants in VASP, 6 runs (100 atoms): 906 to 1,748 s each on 16 vCPUs (AMD EPYC, Intel Xeon).", "HSE06 levels in VASP, 4 runs (100 atoms): 170 to 290 s each on 16 vCPUs (Intel Xeon).", "r²SCAN optical spectrum in VASP, 4 runs (100 atoms): 424 to 1,065 s each on 16 vCPUs (AMD EPYC, Intel Xeon).", "r²SCAN response to a field in VASP, with no result: 8,743 s on 16 vCPUs (Intel Xeon)."]}